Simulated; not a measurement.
{"material": "amorphous In₁₆Ge₁₂Te₇₂", "family": "selector and phase-change alloys", "design": {"base": "Te", "second": "In", "second_percent": 16, "third": "Ge", "third_percent": 12, "fourth": null, "fourth_percent": 0}, "nominal_atomic_percent": {"Ge": 12.0, "In": 16.0, "Te": 72.0}, "method": "One cell of this glass, which learned potentials quenched from the melt and DFT then relaxed. One cell's values scatter about the glass's. The melts were cooled under a load, which was chosen to bring six trial glasses near their measured densities. So fast a quench leaves more disorder than a real glass has, and the composition may really crystallise or unmix. VASP then calculated the cells in r²SCAN+rVV10 at one k-point, without spin. A cell counts as relaxed if no force is over 0.15 eV/Å. A learned potential proposes how the ions follow a strain or a field, and directions in which it slides are pinned. That can leave one cell's modulus a fifth too high. The moduli are Voigt's averages, an upper bound. Neighbours are counted within 0.4 Å of the sum of their covalent radii but not across four-membered rings, and their means are over the atoms. The mean bond length averages each kind of bond's median. The formation energy is from the elements' crystals and molecules, whose runs had their own cutoff and k-meshes, with no correction. The electrons' responses are plain r²SCAN's. The spectrum is of independent electrons on a finer mesh, with the empty bands raised by HSE06's shift. Tauc's line is fitted where α is 100,000 to 400,000 per cm. The index is at 1550 nm, from that spectrum alone. The index leaves out the defects' absorption, below the Tauc gap or under 0.25 eV in r²SCAN. A nearly gapless cell's index can be a fifth from the others'.", "check_against_measurements": {"summary": "Against measurements on chalcogenide films and glasses, this method's mean error, and its root-mean-square error in a change, were: density 3% low and 4% (32 cases, and 1 with no value); Young's modulus 14% low and 20% (32 cases); index 7% high and 11% (18 cases); dielectric constant κ 4% high and 24% (8 cases, and 2 with no value); Tauc gap 22% low and 29% (27 cases). Over amorphous materials of all sorts, they were 1% high and 2% for 50 bond lengths, and 1% high and 13% for 53 coordination numbers. Between like materials the Tauc gap did no better than predicting no change. There were too few cases to judge dielectric constant κ. No formation energy or thermal conductivity was compared.", "properties": {"density": {"bar": "met", "least_change_taken_as_resolved": "10%"}, "Young's modulus": {"bar": "missed, with an error in a change of 20%, against a bar of 13% and 44% for predicting no change", "least_change_taken_as_resolved": "22%"}, "refractive index": {"bar": "missed, with an error in a change of 11%, against a bar of 3.5% and 22% for predicting no change", "least_change_taken_as_resolved": "13%"}, "mean bond length": {"bar": "missed, with an error in a change of 2.7% among films, against a bar of 2% and 22% for predicting no change", "least_change_taken_as_resolved": "4%"}, "mean coordination number": {"bar": "missed, with an error in a change of 13% (15% among films), against a bar of 10% and 69% for predicting no change", "least_change_taken_as_resolved": "17%"}}, "failed": {"Tauc gap, between like materials": "an error in a change of 29%, against a bar of 9% and 24% for predicting no change"}}, "atoms_in_the_cell": {"Ge": 12, "In": 16, "Te": 72}, "density_g_per_cm3": 5.616, "youngs_modulus_gpa": 20.67, "mean_coordination": 2.86, "mean_bond_length_angstrom": 2.798, "formation_energy_ev_per_atom": -0.063, "refractive_index": 4.268, "tauc_gap_ev": 0.672, "bulk_modulus_gpa": 14.967, "shear_modulus_gpa": 8.139, "hse06_gap_between_levels_at_gamma_ev": 0.902, "failures": ["It gave no response to a field. The electrons didn't reach self-consistency."], "structure_from_the_learned_potential": {"cubic_cell_side_angstrom": 15.022, "positions_angstrom": {"Ge": [[3.228, 2.22, 5.568], [3.115, 8.254, 9.759], [8.893, 1.902, 11.472], [2.553, 6.071, 1.611], [0.014, 8.53, 11.231], [9.362, 14.442, 11.338], [4.044, 12.476, 14.364], [6.409, 11.582, 2.187], [12.61, 12.102, 12.084], [5.477, 0.008, 12.425], [6.018, 7.894, 7.327], [8.19, 8.795, 10.495]], "In": [[1.065, 14.115, 12.628], [6.522, 0.124, 1.643], [12.695, 0.805, 11.245], [13.138, 5.292, 5.482], [7.789, 5.253, 13.987], [14.269, 6.699, 0.395], [7.236, 2.662, 7.577], [10.004, 1.432, 0.816], [5.783, 5.138, 2.265], [6.807, 8.759, 14.972], [2.861, 2.975, 8.939], [8.469, 14.122, 7.996], [0.11, 2.157, 0.902], [2.223, 13.111, 2.263], [11.126, 7.09, 8.459], [10.838, 8.812, 14.035]], "Te": [[1.405, 12.12, 14.82], [8.87, 4.76, 6.608], [9.51, 3.639, 2.538], [1.836, 1.745, 13.706], [9.667, 11.926, 6.804], [4.855, 13.491, 3.294], [5.184, 6.616, 9.451], [10.998, 6.596, 4.014], [1.008, 3.222, 6.677], [14.855, 8.683, 7.188], [0.059, 13.488, 8.734], [6.881, 2.714, 3.136], [3.443, 10.483, 8.467], [6.324, 9.325, 12.198], [10.718, 8.5, 6.006], [13.932, 1.381, 6.644], [3.93, 0.405, 9.15], [13.063, 11.021, 4.884], [10.076, 1.496, 7.933], [0.972, 6.861, 8.98], [4.06, 4.485, 0.026], [8.009, 6.653, 1.429], [11.46, 13.696, 9.917], [4.559, 10.061, 0.971], [3.405, 2.168, 3.048], [9.536, 10.07, 3.207], [7.289, 13.274, 10.394], [4.011, 9.107, 6.145], [0.37, 4.694, 2.206], [11.423, 13.558, 5.421], [7.939, 2.382, 13.945], [9.078, 10.567, 0.479], [14.984, 3.896, 11.893], [1.89, 10.851, 3.933], [13.492, 9.716, 13.865], [12.72, 2.621, 4.461], [11.745, 5.002, 0.536], [3.703, 13.027, 11.736], [13.103, 11.785, 2.143], [0.047, 11.785, 10.912], [13.916, 6.425, 12.53], [0.174, 7.132, 4.944], [5.269, 6.438, 13.31], [12.764, 4.91, 8.212], [7.204, 6.582, 5.385], [12.131, 9.496, 9.572], [1.597, 8.218, 0.617], [12.998, 14.465, 2.611], [12.493, 2.421, 14.683], [8.927, 6.32, 10.191], [4.613, 4.006, 6.886], [10.148, 10.25, 11.4], [0.259, 0.901, 10.171], [4.086, 0.419, 14.875], [12.262, 8.171, 1.874], [9.754, 13.838, 13.826], [0.332, 12.428, 5.528], [13.247, 14.318, 13.627], [6.834, 0.266, 5.929], [2.556, 8.672, 12.244], [0.701, 0.41, 3.053], [10.303, 6.121, 12.939], [2.535, 4.704, 11.1], [9.599, 0.877, 5.156], [6.777, 2.864, 10.345], [11.146, 3.121, 11.11], [6.836, 13.35, 14.192], [6.952, 9.907, 4.214], [3.881, 6.407, 3.787], [3.569, 14.776, 6.508], [9.152, 14.316, 2.418], [7.516, 9.842, 8.231]]}}, "structure_relaxed_by_dft": {"cubic_cell_side_angstrom": 15.208, "positions_angstrom": {"Ge": [[3.352, 2.288, 5.646], [3.202, 8.373, 9.977], [9.023, 1.869, 11.607], [2.549, 6.184, 1.489], [0.017, 8.683, 11.533], [9.421, 14.565, 11.434], [4.132, 12.602, 14.657], [6.421, 11.611, 2.069], [12.714, 12.31, 12.193], [5.638, 15.191, 12.742], [6.106, 8.015, 7.437], [8.324, 8.88, 10.682]], "In": [[1.104, 14.191, 12.85], [6.599, 0.034, 1.577], [12.859, 0.813, 11.32], [13.266, 5.441, 5.579], [7.929, 5.271, 14.083], [14.34, 6.695, 0.129], [7.287, 2.719, 7.751], [10.052, 1.679, 0.966], [5.784, 5.133, 2.199], [6.822, 8.694, 15.185], [2.83, 2.965, 9.04], [8.513, 14.312, 8.05], [0.175, 2.167, 0.957], [2.262, 13.3, 2.432], [11.339, 7.235, 8.576], [10.951, 8.906, 14.146]], "Te": [[1.476, 12.319, 15.124], [8.868, 4.863, 6.844], [9.508, 3.759, 2.777], [1.69, 1.641, 13.852], [9.66, 12.133, 6.78], [4.968, 13.566, 3.328], [5.251, 6.712, 9.536], [11.244, 6.794, 4.028], [1.061, 3.239, 6.718], [15.167, 8.81, 7.262], [0.029, 13.776, 8.834], [6.859, 2.774, 3.229], [3.586, 10.611, 8.701], [6.476, 9.424, 12.382], [10.786, 8.568, 6.107], [14.119, 1.5, 6.677], [3.958, 0.4, 9.284], [13.032, 11.13, 4.73], [10.154, 1.486, 8.002], [0.95, 7.11, 9.233], [4.047, 4.546, 15.142], [8.105, 6.598, 1.422], [11.553, 13.881, 10.012], [4.517, 10.106, 0.823], [3.544, 2.162, 3.117], [9.61, 10.087, 3.102], [7.348, 13.419, 10.43], [4.116, 9.313, 6.33], [0.391, 4.755, 2.134], [11.419, 13.744, 5.363], [8.098, 2.359, 14.101], [9.116, 10.599, 0.42], [0.269, 3.921, 12.511], [1.826, 10.955, 3.969], [13.537, 9.995, 14.182], [12.882, 2.775, 4.534], [11.888, 5.053, 0.594], [3.777, 13.172, 12.038], [13.291, 12.068, 2.074], [0.008, 12.003, 10.969], [13.934, 6.475, 12.443], [0.269, 7.16, 5.1], [5.379, 6.487, 13.43], [12.956, 5.03, 8.333], [7.23, 6.611, 5.526], [12.343, 9.651, 9.706], [1.44, 8.292, 0.534], [13.22, 14.712, 2.716], [12.616, 2.452, 14.999], [9.166, 6.435, 10.416], [4.603, 4.11, 7.052], [10.313, 10.366, 11.486], [0.277, 0.908, 10.331], [4.512, 0.947, 15.163], [12.529, 8.424, 1.694], [9.8, 13.758, 13.843], [0.164, 12.286, 5.674], [13.42, 14.528, 13.683], [6.899, 0.342, 5.984], [2.621, 8.67, 12.494], [0.75, 0.438, 3.169], [10.504, 6.135, 13.122], [2.671, 4.613, 11.283], [9.706, 0.928, 5.211], [6.882, 2.9, 10.551], [11.256, 3.098, 11.145], [6.974, 13.337, 14.348], [6.993, 9.871, 4.029], [3.925, 6.604, 3.639], [3.799, 15.041, 6.607], [9.267, 14.591, 2.378], [7.745, 9.845, 8.366]]}}, "run_times": ["melt and quench on a learned NEP in LAMMPS, and an anneal on PET-MAD-S 1.6, 6 runs (100 atoms): 960 to 1,313 s each on 4 vCPUs (AMD EPYC).", "r²SCAN+rVV10 relaxation in VASP, 6 runs (100 atoms): 954 to 2,750 s each on 16 vCPUs (AMD EPYC).", "r²SCAN response to a field in VASP, 3 runs (100 atoms): 1,916 to 4,099 s each on 16 vCPUs (AMD EPYC, Intel Xeon).", "r²SCAN+rVV10 force constants in VASP, 3 runs (100 atoms): 589 to 774 s each on 16 vCPUs (AMD EPYC).", "r²SCAN+rVV10 elastic constants in VASP, 6 runs (100 atoms): 1,009 to 2,078 s each on 16 vCPUs (AMD EPYC).", "HSE06 levels in VASP, 4 runs (100 atoms): 193 to 255 s each on 16 vCPUs (AMD EPYC).", "r²SCAN optical spectrum in VASP, 4 runs (100 atoms): 494 to 1,136 s each on 16 vCPUs (AMD EPYC, Intel Xeon).", "r²SCAN response to a field in VASP, with no result: 8,028 s on 16 vCPUs (AMD EPYC)."]}